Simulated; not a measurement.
{"formula": "TlAgMoO4", "space_group": "P2_1/m", "property": "effective masses", "method": {"name": "r²SCAN without spin–orbit coupling or phonons, as the bare bands' conductivity masses, averaged over each edge's carriers at 300 K", "program": "The DFT code and BoltzTraP2 26.3.1", "known_error": "In our tests against HSE06 with spin–orbit coupling, r²SCAN's mean masses were 8% off for the electrons of 12 semiconductors and 13% off for the holes of nine, which were mostly too light."}, "notes": ["A carrier's mass is the harmonic mean over directions.", "The distance to the next band is the least at one k-point, among the states within 0.1 eV of the edge.", "Spin–orbit coupling on its heavy atoms can change the masses markedly.", "Coordinates of k are in the reciprocal axes of the conventional cell.", "The remaining notes are on the crystal's structure and ground state.", "r²SCAN puts Cu's and Ag's filled d levels too high, so such a compound's gap is typically 0.8 to 1.5 eV too narrow, and can close."], "caution": "Some of these results are doubtful; see the notes after them.", "values": {"electron_mass_mₑ": 1.2, "electron_masses_by_direction_mₑ": {"along a": 0.59, "along b": 1.8, "normal to the ab plane": 3.4}, "electron_density_of_states_mass_mₑ": 1.8, "effective_density_of_conduction_states_at_300_K_per_cm3": 6e+19, "conduction_bottom_at": "zone-boundary point k = (0.5, 0, 0)", "distance_to_the_next_conduction_band_eV": 0.21, "hole_mass_mₑ": 1.6, "hole_masses_by_direction_mₑ": {"at 3° from the normal to the bc plane": 0.9, "along b": 2.3, "at 3° from c": 3.0}, "hole_density_of_states_mass_mₑ": 2.8, "effective_density_of_valence_states_at_300_K_per_cm3": 1.2e+20, "valence_top_at": "near k = (0.41, 0, 0.26)", "distance_to_the_next_valence_band_eV": 0.13}, "structure": {"cell": {"a": 6.652, "b": 6.205, "c": 6.653, "beta": 104.9}, "sites": [["Tl", "2e", 0.0579, 0.25, 0.2534], ["Ag", "2e", 0.591, 0.25, 0.1681], ["Mo", "2e", 0.6163, 0.25, 0.7034], ["O", "2e", 0.3526, 0.25, 0.5699], ["O", "2e", 0.7712, 0.25, 0.525], ["O", "4f", 0.3235, 0.5157, 0.1342]], "relaxed_in": "r²SCAN", "starting_structure": "a calculated one from the Alexandria database"}, "ground_state": {"method": "r²SCAN", "program": "dft", "energy_above_hull_meV_per_atom": 50, "magnetic_order": "none"}, "notes_on_the_results": {"notes": ["HSE06 puts the valence top at zone-boundary point k = (0.5, 0, 0), so the holes' masses may differ from these."]}, "run_times": {"this_property": ["r²SCAN single point with band energies, 5 runs (14 atoms, 36 k-points): from 6 s (bands at 63 k-points) to 24 s (bands at 273 k-points) on 16 vCPUs, summing to 72 s.", "r²SCAN single point with band energies (14 atoms, 36 k-points, bands at 2 k-points): 12 s on 4 vCPUs (Intel Xeon).", "BoltzTraP2, band interpolation and Boltzmann transport (14 atoms, 6 bands, 551 irreducible k-points): 7 s on 4 vCPUs (Intel Xeon).", "Together these used 20 vCPU-minutes."]}}